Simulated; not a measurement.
{"formula": "Ba3Au2P4", "space_group": "C2/m", "property": "Bader charges", "method": {"name": "r²SCAN+rVV10, with Bader's analysis of the density", "program": "our DFT code", "known_error": "In our tests on over 100 crystals, our DFT code's and VASP's mean charges of an element differed by 0.01 e in the median, and by about 0.3 e at most, in perchlorates, where our DFT code's match a calculation with all the electrons."}, "notes": ["A Bader charge is not an oxidation state: in a salt it's usually smaller, and in an alloy it also counts how the atoms share the space.", "Our own script averages the atoms' charges, and gives any maximum of the density on a bond between two like atoms of a non-metal or metalloid to those atoms.", "Electrons between the atoms, as in an electride, count as an atom's unless the density has a maximum there.", "The values leave out spin–orbit coupling."], "structure": {"cell": {"a": 11.79, "b": 4.41, "c": 8.556, "beta": 93.83}, "sites": [["Ba", "2a", 0, 0, 0], ["Ba", "4i", 0.3349, 0, 0.3281], ["Au", "4i", 0.3891, 0, 0.7242], ["P", "4i", 0.0597, 0, 0.3999], ["P", "4i", 0.2759, 0, 0.9558]], "relaxed_in": "r²SCAN+rVV10", "starting_structure": "a calculated one from the Alexandria database"}, "values": {"mean_charges_e": {"Ba": 1.29, "Au": -0.58, "P": -0.68}, "mean_basin_volumes_Å3": {"Ba": 25.8, "Au": 25.7, "P": 23.2}}, "ground_state": {"method": "r²SCAN+rVV10", "program": "our DFT code", "energy_above_hull_meV_per_atom": 88, "magnetic_order": "none"}, "run_times": {"this_property": ["Our DFT code, r²SCAN+rVV10 single point with Bader charges (9 atoms, 432 k-points): 16 s on 16 vCPUs (Intel Xeon)."]}}